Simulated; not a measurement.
{"formula": "Ca5Ga5Sn", "space_group": "P-6m2", "property": "relaxed structure and formation energy", "method": {"name": "r²SCAN", "program": "dft", "known_error": "On alloys and other crystals with few anions or none in our tests, it missed measured formation enthalpies by 0.05 eV per atom and volumes by 1.5% on average. Its competing phases and elements may have used any of our builds. Put on one zero, their energies agreed within 0.13 meV per atom in nine of ten, but about one magnetic run in fifty ended in another state."}, "notes": ["A learned potential took the relaxation's first steps, and DFT finished it. No distortion of lower symmetry was looked for, except any that an order of spins or orbitals brings, so the crystal may be unstable against one.", "The values with spin–orbit coupling rest on a further run, with no atom moved. All the others leave it out.", "The hull is built from a list of measured and predicted phases of these elements, in the same method. Most of those were relaxed by a learned potential and then loosely by DFT, which in a few left the potential's cell as it was.", "The states at the Fermi level are averaged over about 0.1 eV.", "A label such as Ca1 counts that element's sites, in the structure's order.", "The formation energy is relative to fcc Ca, α-Ga and grey Sn.", "Our list of phases has no other structure of this formula, so none was compared.", "r²SCAN puts grey tin, the reference for Sn, about 0.1 eV per atom too far below white tin, the metal (against the real difference in Mehl et al., arXiv:2010.07168). So a metal's formation energy can be about 0.1 eV too high for each Sn atom, as our fit to measured intermetallics also finds, with a wide scatter. That changes its energy above the hull only where elemental Sn is a competing phase."], "values": {"formation_energy_eV_per_atom": -0.58, "energy_above_hull_meV_per_atom": 56, "cohesive_energy_eV_per_atom": 3.11, "band_gap_eV": 0.0, "states_at_fermi_level_per_eV_per_atom": 0.35, "unenhanced_sommerfeld_coefficient_mJ_per_K2_per_mol_of_atoms": 0.83, "density_g_per_cm3": 4.19, "volume_Å3_per_atom": 24.06, "magnetic_order": "none", "formation_energy_with_spin_orbit_eV_per_atom": -0.581, "band_gap_with_spin_orbit_eV": 0.0, "states_at_fermi_level_with_spin_orbit_per_eV_per_atom": 0.35, "dimensions_of_bonding": 3, "is_polar": false, "nearest_neighbours_Å": {"Ga–Ga": 2.63, "Ca–Ga": 3.0, "Ca–Sn": 3.18}, "neighbours": {"Ca1": "2 Ga at 3.00 Å, 3 Sn at 3.18 Å and 6 Ca at 3.74 Å", "Ca2": "9 Ga (3 at 3.19 and 6 at 3.25 Å), 1 Sn at 3.32 Å and 4 Ca at 3.45 Å", "Ca3": "6 Ga (3 at 3.34 and 3 at 3.44 Å), 7 Ca (3 at 3.45, 3 at 3.74 and 1 at 3.93 Å) and 3 Sn at 3.74 Å", "Ga1": "3 Ga at 2.63 Å and 7 Ca (1 at 3.00, 3 at 3.19 and 3 at 3.34 Å)", "Ga2": "6 Ga (4 at 2.63 and 2 at 2.87 Å) and 6 Ca (4 at 3.25 and 2 at 3.44 Å) [icosahedron]", "Sn": "11 Ca (3 at 3.18, 2 at 3.32 and 6 at 3.74 Å)"}, "lowest_mixture_of_other_formulas": [{"formula": "Ca3Ga5", "space_group": "Cmcm", "share_of_atoms": 0.727, "formation_energy_eV_per_atom": -0.588, "structure_is_from": "the Materials Project"}, {"formula": "Ca2Sn", "space_group": "Pnma", "share_of_atoms": 0.273, "formation_energy_eV_per_atom": -0.766, "structure_is_from": "the Materials Project"}], "energy_above_that_mixture_meV_per_atom": 56}, "structure": {"cell": {"a": 5.503, "c": 10.09}, "sites": [["Ca", "1a", 0, 0, 0], ["Ca", "2h", "1/3", "2/3", 0.329], ["Ca", "2i", "2/3", "1/3", 0.1947], ["Ga", "2g", 0, 0, 0.2973], ["Ga", "3k", 0.8262, 0.1738, 0.5], ["Sn", "1c", "1/3", "2/3", 0]], "relaxed_in": "r²SCAN", "before_relaxation": {"source": "a calculated one from the Alexandria database", "space_group": "P-6m2", "cell": {"a": 5.56, "c": 10.114}, "sites": [["Ca", "1a", 0, 0, 0], ["Ca", "2h", "1/3", "2/3", 0.3296], ["Ca", "2i", "2/3", "1/3", 0.1946], ["Ga", "2g", 0, 0, 0.2953], ["Ga", "3k", 0.8257, 0.1743, 0.5], ["Sn", "1c", "1/3", "2/3", 0]]}}, "notes_on_the_results": {"notes": ["The relaxed crystal is itself among the listed phases, one built by analogy with a form of Ba₅Ga₅Sn.", "No moments survive from a start with parallel spins."]}, "run_times": {"relaxation_and_ground_state": ["The learned potential PET-MAD, first guess at the structure, which DFT may not use (11 atoms): 12 s on 4 vCPUs (AMD EPYC).", "r²SCAN single point, 4 runs (11 atoms): from 14 s (196 k-points, light settings) to 25 s (405 k-points) on 4 vCPUs (AMD EPYC), summing to 75 s.", "r²SCAN relaxation, 2 runs (11 atoms, 4 steps): 13 s (196 k-points) and 14 s (405 k-points) on 16 vCPUs (AMD EPYC).", "r²SCAN single point with band energies (11 atoms, 196 k-points, bands at 90 k-points): 17 s on 16 vCPUs (AMD EPYC).", "r²SCAN single point with density of states (11 atoms, 81 k-points, 648-point k-mesh for the density of states): 29 s on 4 vCPUs (AMD EPYC).", "r²SCAN+SOC single point with density of states (11 atoms, 81 k-points, 648-point k-mesh for the density of states): 32 s on 16 vCPUs (AMD EPYC).", "Together these used 28 vCPU-minutes."]}}